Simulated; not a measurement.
{"formula": "Na2(SH)I", "space_group": "P2_1/m", "property": "band gap under pressure", "method": {"name": "r²SCAN, from cells of slightly less and more volume with the shape and atoms relaxed, at 0 K", "program": "dft", "known_error": "In our tests of r²SCAN on nine mostly stiff crystals without moments, the gap's dE/d ln V was on average 1.0 eV from the measured one and its dE/dP 7 meV per GPa, though a soft crystal's error per GPa can be many times that."}, "notes": ["The slopes leave out spin–orbit coupling, which can change them.", "The remaining notes are on the crystal's structure and ground state.", "The gap in r²SCAN is typically 20 to 30% too narrow, by our tests.", "With spin–orbit coupling a gap in r²SCAN is usually too narrow, so it needn't be nearer the real one than the gap without."], "structure": {"cell": {"a": 7.153, "b": 4.505, "c": 7.831, "beta": 111.41}, "sites": [["Na", "2e", 0.2011, 0.25, 0.474], ["Na", "2e", 0.7946, 0.25, 0.0051], ["H", "2e", 0.2038, 0.25, 0.8156], ["S", "2e", 0.0016, 0.25, 0.7506], ["I", "2e", 0.5028, 0.25, 0.2516]], "relaxed_in": "r²SCAN", "starting_structure": "a calculated one from the Alexandria database"}, "values": {"gap_slope_with_pressure_meV_per_GPa": 163, "gap_slope_with_log_volume_eV": -3.27, "least_direct_gap_slope_with_log_volume_eV": -3.27, "hydrostatic_bulk_modulus_GPa": 20.0}, "ground_state": {"method": "r²SCAN", "program": "dft", "energy_above_hull_meV_per_atom": 0, "band_gap_eV": 4.21, "band_gap_with_spin_orbit_eV": 3.95, "magnetic_order": "none"}, "notes_on_the_results": {"notes": ["With 2% less and more volume (steps of 0.02 in ln V), and the shape and atoms relaxed, the pressure changes by +0.42 and −0.38 GPa, which is a bulk modulus of 20.0 GPa. Each 1% of volume changes a by 0.37%, b by 0.30% and c by 0.33%, and the angles too.", "The r²SCAN gap changes by +66 meV when squeezed and by −65 meV when stretched, so dE/d ln V is −3.27 eV and dE/dP is 163.3 meV per GPa.", "The gap stays direct, so the least direct gap has nearly the same slope."]}, "run_times": {"this_property": ["r²SCAN relaxation in a fixed cell, 7 runs (10 atoms, 168 k-points): from 10 s (3 steps) to 39 s (4 steps) on 16 vCPUs (Intel Xeon), summing to 1.9 min.", "r²SCAN single point with band energies, 3 runs (10 atoms): from 9 s (40 k-points, bands at 44 k-points) to 17 s (50 k-points, bands at 55 k-points) on 4 vCPUs (Intel Xeon), summing to 42 s.", "Together these used 34 vCPU-minutes."]}}